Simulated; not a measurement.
{"formula": "EuBi3O4Cl4", "space_group": "Pmm2", "property": "orbital make-up of the electronic states", "method": {"name": "r²SCAN+rVV10, with Löwdin's projections of the states", "program": "our DFT code", "known_error": "In our tests on 61 crystals, our DFT code and VASP agreed within 0.05 eV on a centre and 1 point on a share nine times in ten, but another choice of orbitals often changes a share by 10 to 60% of itself, and typically moves a centre by 0.1 eV, or by 0.3 for an early metal's d and 0.7 for a metal's p."}, "notes": ["Our DFT code projects the states on free atoms' orbitals, made orthogonal by Löwdin's method, and our own script averages over energy, so counts and shares are approximate.", "A shell's centre is the mean energy of the middle 80% of its filled states, over all its element's atoms, and its marks are the means around their 10% and 90% points. Its count includes its share of the bonds, so a formally empty shell has one too.", "What a shell has below the lowest energy that is counted, as in the 2s bands of N, O and F, is left out, so its count can be short.", "Energies are from the valence-band top, and states are counted down to −12 eV, or −17 for Bi 6s. A shell may have gaps between its marks, so its centre is a mean and needn't be a level. Weight in a distant band can pull a mark far out, and the centre too.", "The shares of the highest filled and the lowest empty state are means over any states that are degenerate with them. Those within 0.3 eV can differ, since a flatter band nearby can outweigh that state.", "The rest of the states lies in shells that aren't named, such as most elements' outer s, or in no orbital, as between the atoms. Most metals' empty p shells aren't projected on, so their neighbours' counts and shares take in part of that weight.", "The d shell of Eu is wide enough to take in part of the neighbours' states, so its weight in the filled states can be too high.", "These states are calculated without spin–orbit coupling, which would split Bi 6p and Eu 4f.", "The remaining notes are on the crystal's structure and ground state.", "r²SCAN puts Eu's filled 4f levels too high, which narrows the gap of a compound of divalent Eu or closes it, and its volume can be 5% too small. It also binds trivalent Eu too weakly, by about 0.6 eV for each Eu atom beyond its usual error, in our test against measurement.", "Beside the open 4f shell of trivalent Ce, Eu or Yb, the gap in r²SCAN+rVV10 usually opens at the 4f levels, and was 4 to 8 times too narrow in our tests on five oxides.", "r²SCAN+rVV10 can choose the wrong magnetic order, or give one to a crystal that really has none."], "caution": "The crystal's structure or ground state is in some doubt; see the notes after the results.", "values": {"filled_shells": {"Eu 5d": {"electrons_per_atom": 1.2, "centre_eV": -2.7, "lower_mark_eV": -5.2, "upper_mark_eV": -1.2}, "Eu 4f": {"electrons_per_atom": 6.2, "centre_eV": -1.19, "lower_mark_eV": -1.9, "upper_mark_eV": -0.5}, "Bi 6s": {"electrons_per_atom": 1.8, "centre_eV": -8.06, "lower_mark_eV": -9.8, "upper_mark_eV": -0.8}, "Bi 6p": {"electrons_per_atom": 1.3, "centre_eV": -3.37, "lower_mark_eV": -4.7, "upper_mark_eV": -1.3}, "O 2p": {"electrons_per_atom": 4.9, "centre_eV": -2.41, "lower_mark_eV": -5.4, "upper_mark_eV": -0.7}, "Cl 3p": {"electrons_per_atom": 5.5, "centre_eV": -1.74, "lower_mark_eV": -3.5, "upper_mark_eV": -0.7}}, "shares_within_0.3_eV_of_the_valence_band_top_percent": {"Cl 3p": 36, "O 2p": 35, "Bi 6s": 13, "Eu 4f": 11, "Bi 6p": 3, "the rest": 1}, "shares_within_0.3_eV_of_the_conduction_band_bottom_percent": {"Eu 4f": 81, "O 2p": 11, "Cl 3p": 5, "Eu 5d": 1, "Bi 6p": 1, "the rest": 1}, "shares_of_the_highest_filled_state_percent": {"Cl 3p": 37, "O 2p": 36, "Bi 6s": 16, "Eu 4f": 5, "Bi 6p": 4, "the rest": 1}, "shares_of_the_lowest_empty_state_percent": {"Eu 4f": 89, "O 2p": 4, "Cl 3p": 4, "Eu 5d": 1, "Bi 6s": 1, "the rest": 1}, "other_spins_edge_below_the_valence_band_top_eV": 0.09, "other_spins_edge_above_the_conduction_band_bottom_eV": 2.99, "top_and_bottom_have_opposite_spins": false}, "structure": {"cell": {"a": 3.882, "b": 7.794, "c": 7.277}, "sites": [["Eu", "1a", 0, 0, 0], ["Bi", "1b", 0, 0.5, 0.0176], ["Bi", "2h", 0.5, 0.2467, 0.3512], ["O", "1c", 0.5, 0, 0.1848], ["O", "1d", 0.5, 0.5, 0.1808], ["O", "2g", 0, 0.2537, 0.1818], ["Cl", "1a", 0, 0, 0.5454], ["Cl", "1b", 0, 0.5, 0.5403], ["Cl", "2h", 0.5, 0.2338, 0.8342]], "relaxed_in": "r²SCAN+rVV10", "starting_structure": "a calculated one, made by putting other elements into a structure from the Materials Project or the Crystallography Open Database and relaxing it with the learned potential PET-OMat"}, "ground_state": {"method": "r²SCAN+rVV10", "program": "our DFT code", "energy_above_hull_meV_per_atom": 0, "magnetic_order": "ferromagnetic", "kind_of_order_is_decided_in_this_method": false}, "notes_on_the_results": {"notes": ["The remaining notes are on the crystal's structure and ground state.", "The crystal's strongest bonds, judged by their lengths, formed layers before its relaxation, and now form a three-dimensional network.", "Its Eu has a moment of about 6 μB, which marks it as trivalent, or nearly so. The real trivalent ion has no moment in its ground state, since its orbital moment, which is left out here, cancels its spin. r²SCAN+rVV10 also puts its one empty majority-spin 4f level at or just above the Fermi level, which closes any real gap or makes it far too narrow.", "The magnetic order is undecided, since the lowest states are too close to rank with confidence.", "The gap depends on the order: in r²SCAN+rVV10 and on the same k-points, another state, with opposed spins and no net moment, has a gap that is 0.05 eV wider."]}, "run_times": {"this_property": ["Our DFT code, r²SCAN+rVV10 single point with density of states (12 atoms, 128 k-points, 784-point k-mesh for the density of states, spin-polarised): 2.1 min on 16 vCPUs (Intel Xeon)."]}}